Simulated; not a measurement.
{"reaction": "[Ni(H₂O)₆]²⁺ + C₃H₅O₃⁻ ⇌ [Ni(C₃H₅O₃)(H₂O)₄]⁺ + 2 H₂O", "what": "Binding of C₃H₅O₃⁻, to give Ni(II) with 1 × L-lactate, at a net charge of +1", "ligand": {"name": "L-lactate", "as_a_neutral_molecule": "C₃H₆O₃", "SMILES_without_its_movable_protons,_and_with_its_donors_numbered": "[O-:1][C@@H](C)C([O-:2])=[O:3]"}, "about": "An equilibrium in water at 25 °C and infinite dilution, of the sort that decides what wet etches, cleans and polishes dissolve and keep in solution. A complex here has one central atom, and is given in its lowest form found, with whatever number of bound waters that has. Ions and ligands are crossed to fill series, so many of these species would really precipitate, polymerise or react further, or form too slowly to be seen, and none of that is considered.", "series": ["Binding of C₃H₅O₃⁻, to give M(II) with 1 × L-lactate, at a net charge of +1", "Binding of L, with a charge of −1, to give Ni(II) with 1 × L, at a net charge of +1", "Binding of C₃H₅O₃⁻, to give Ni(II) with n × L-lactate, at a net charge of +2 − n"], "method": {"solvent": "There are two models of the water, both inside a continuum. The fuller one gives each solute 12 explicit outer waters, beyond any that are bound to its centre. The other has no outer waters. The continuum has no hydrogen bonds, and hydrates small or highly charged ions too weakly, so without outer waters a reaction that neutralises charge is often too favourable by many powers of ten.", "structures": "The learned potential OrbMol-v2, with a cheap continuum and corrections from DFT, searched the number of bound waters, the donors, the protons' places, the shape and the conformation. The lowest forms were then relaxed in B3LYP-D4 by PySCF, in C-PCM water with SMD's radii, with def2-SVP on H to F, def2-TZVP on heavier atoms (less the main groups' f functions), and diffuse functions on N, chalcogens and halogens. They were ranked by their free energy in ωB97M-V, the main method, less 8 kJ/mol for each bound water, which is our estimate of its gain from outer waters. The lowest was given outer waters, as were any close second and any likely form with one or two more bound waters, which may last only among outer ones. The lowest of those was then taken, by that method and the potential's vibrations, or by DFT's own where those were in doubt. It's used in every method. The model with no outer waters uses the form from which that cluster was begun, which needn't be its own lowest. Except under its clusters, a species is described below as it is with no outer waters.", "outer_waters": "The learned potential searched about 250 arrangements of the outer waters on that form, and B3LYP-D4 relaxed the whole of the likeliest cluster in which the solute keeps its protons and ligands. Its vibrations are from one-sided differences of DFT's forces, less the potential's estimate of their anharmonic error. A solute X has the chemical potential of X(H₂O)₁₂, less that of (H₂O)₁₂ at a twelfth of the liquid's concentration. One minimum so stands for the liquid's many arrangements. Bound waters may come off as it relaxes, which leaves more than 12 outer ones, and those further ones are subtracted at water's own chemical potential. The solute's conformation isn't searched again among the waters, so it may keep an inner hydrogen bond that they would really open. A free ligand, or an ion with only water's ligands, usually has the mean of two or three independent searches. Any CCSD(T) value with outer waters is ωB97M-V's, plus what CCSD(T) changes in the reaction without them, in which each proton is for this counted as H₃O⁺ less H₂O. There is none if a species has another form among the waters.", "free_energies": "All methods share the terms for nuclear motion: a rigid rotor with B3LYP-D4's unscaled harmonic vibrations, from differences of its forces, with Grimme's free-rotor entropy for modes under about 100 cm⁻¹. Small imaginary wavenumbers, which waters' nearly free turns often give, count as real. The terms include the spin's multiplicity and the symmetry number, which for a complex and its clusters is that of its donors on the nearest ideal polyhedron, halved if it's chiral and its ligand isn't. A linear complex has the whole molecule's, if that is larger. Other forms, conformers and orbital degeneracy aren't counted. Solutes are at 1 mol/L, and water is the pure liquid.", "energies": "Final energies are single points by PySCF, in the def2-TZVPD basis with density fitting, in SMD's continuum of water at 25 °C, with SMD18's radii for Br and I and at least 2 Å for each metal. Elements past Kr have def2's scalar-relativistic core potentials, and there is no other relativity, no spin–orbit coupling and no counterpoise correction. The second continuum is C-PCM, with 1.2 times the van der Waals radii (1.32 Å for H, and at least 2.4 Å for metals) and no surface tensions. The values in a vacuum are on the same structures. There most ions with two or more negative charges don't bind their last electrons, which only the basis holds in. Open shells are unrestricted. Several fillings of the centre's open shell were tried where its levels lie close. ", "water": "With outer waters, a water molecule's chemical potential is the step from (H₂O)₁₂ to (H₂O)₁₃, by the means of about 16 searches of each. Without them, it's that of one molecule in the continuum, at 55.34 mol/L.", "properties": "Charges, spins and Wiberg's bond orders are of ωB97M-V's orbitals in SMD, in intrinsic atomic orbitals that are built on the free atoms' Hartree–Fock orbitals. The frontier levels are that calculation's too, where the lowest empty one is often a diffuse state, and the dipole is about the centre of mass.", "tests": "Of 464 species that were searched again with twice the starts, 13 came out over 14 kJ/mol lower with outer waters, which is 2.5 powers of ten in a constant, and 13 as much higher. The largest fall was 25 kJ/mol. Of 925 searches of outer waters on ions that had several, 1 ended over 25 kJ/mol above their middle one, or the lower of two. Such a stray is left out, but wouldn't be noticed in a complex with a ligand, which nearly always has only one. In 189 reactions with no outer waters, ωB97M-V/def2-QZVPPD was 2.9 kJ/mol from the main method on average (4.2% of their free energies' mean size). In 189 reactions with no outer waters, ωB97M-V by Psi4 was 0.9 kJ/mol from the main method on average (1.3% of their free energies' mean size).", "runs": "The runs below include those on rival forms, whose warnings needn't apply to the forms that are used."}, "results": [{"model": "with 12 outer waters", "equation": "[Ni(H₂O)₆]²⁺ + C₃H₅O₃⁻ ⇌ [Ni(C₃H₅O₃)(H₂O)₄]⁺ + 2 H₂O", "known_error": "Against 553 binding constants that were measured, or follow from measured constants, ωB97M-V's values with 12 outer waters were 2.5 powers of ten off on average (50% of their mean size), with a mean error of +1.8. The other methods' average misses were: PBE0-D3(BJ) 3.3, r²SCAN-D4 2.9, CCSD(T) 2.5 (on 131). Between like-charged cases that differ only in the ion or the ligand, the 2741 changes were off by 67% of their measured mean size, and 92% of the 1754 of a power of ten or more had the right sign. Within one oxidation state, the 2708 changes were off by 67% of their measured mean size, and 92% of the 1736 of a power of ten or more had the right sign. The check of ωB97M-V, whose marks were 2 powers of ten, 50% and 85%, was missed. For the 172 with a ligand that we class, like this one, as binding by two donors, the mean error was +2.3, with a standard deviation of 1.8. For the 137 with this case's charges, the mean error was +1.3, with a standard deviation of 2.0. For the 43 with this ion, the mean error was +3.4, with a standard deviation of 2.5. For the 6 with this ligand, the mean error was +2.2, with a standard deviation of 1.1.", "scatter": "Independent searches of one solute's outer waters scatter by about 6 kJ/mol, which here is a standard deviation of about 1.3 in the value.", "log₁₀ K of binding": {"ωB97M-V": 6.3, "PBE0-D3(BJ)": 7.2, "r²SCAN-D4": 6.8}, "agreement": "The 3 methods agree in sign, and span 0.9, or 14% of ωB97M-V's value. They share the structures and the model of the water, whose errors aren't in that spread."}, {"model": "with no outer waters", "equation": "[Ni(H₂O)₆]²⁺ + C₃H₅O₃⁻ ⇌ [Ni(C₃H₅O₃)(H₂O)₄]⁺ + 2 H₂O", "known_error": "Against 553 binding constants that were measured, or follow from measured constants, ωB97M-V's values with no outer waters were 9.3 powers of ten off on average (185% of their mean size), with a mean error of +9.3. The other methods' average misses were: PBE0-D3(BJ) 10.0, r²SCAN-D4 10.1, LC-ωPBE-D3(BJ) 10.4, CCSD(T) 9.1 (on 188). Between like-charged cases that differ only in the ion or the ligand, the 2741 changes were off by 121% of their measured mean size, and 93% of the 1754 of a power of ten or more had the right sign. Within one oxidation state, the 2708 changes were off by 120% of their measured mean size, and 93% of the 1736 of a power of ten or more had the right sign. The check of ωB97M-V, whose marks were 2 powers of ten, 50% and 85%, was missed. For the 172 with a ligand that we class, like this one, as binding by two donors, the mean error was +9.8, with a standard deviation of 4.6. For the 137 with this case's charges, the mean error was +7.7, with a standard deviation of 4.2. For the 43 with this ion, the mean error was +9.3, with a standard deviation of 5.4. For the 6 with this ligand, the mean error was +6.3, with a standard deviation of 2.4.", "log₁₀ K of binding": {"ωB97M-V": 7.3, "PBE0-D3(BJ)": 7.2, "r²SCAN-D4": 7.1, "LC-ωPBE-D3(BJ)": 8.0}, "agreement": "The 4 methods agree in sign, and span 0.9, or 12% of ωB97M-V's value. They share the structures and the model of the water, whose errors aren't in that spread.", "in_another_continuum": {"ωB97M-V in C-PCM": 10.0}}], "free_energy's_parts_kJ_per_mol": {"ωB97M-V energy in a vacuum": -738.8, "ωB97M-V SMD solvation": 712.1, "B3LYP-D4 nuclear motion, with spin and symmetry": -15.3, "total with no outer waters": -41.9, "ωB97M-V change to the model with outer waters": 6.1, "total with 12 outer waters": -35.8}, "species": [{"species": "[Ni(H₂O)₆]²⁺", "spin": "triplet", "spins_tried": ["triplet"], "ωB97M-V_⟨S²⟩": 2.003, "coordination_number": 6, "shape": "octahedral", "bonds_to_the_centre": [{"donor": "H₂O", "B3LYP-D4_lengths_Å": [2.083, 2.084, 2.085, 2.086, 2.086, 2.088], "ωB97M-V_bond_orders": [0.17, 0.17, 0.17, 0.17, 0.17, 0.16]}], "ωB97M-V_charges_e": {"Ni": 1.42, "H₂O, on average": 0.1}, "ωB97M-V_spin_on_the_centre": 1.78, "most_positive_proton": {"on": "O", "ωB97M-V_charge_e": 0.436, "B3LYP-D4_bond_length_Å": 0.972}, "ωB97M-V_levels_eV": {"highest filled": -11.33, "lowest empty": 0.349}, "ωB97M-V_dipole_D": 3.65, "ωB97M-V_SMD_solvation_energy_kJ_per_mol": -916.6, "B3LYP-D4_zero_point_energy_kJ_per_mol": 390.5, "B3LYP-D4_symmetric_stretch_of_the_bonds_to_the_centre_cm⁻¹": 361, "symmetry_number": 24, "searched": {"relaxations by the learned potential": 264, "constitutions ranked by DFT": 7, "forms that DFT began to relax": 5}, "its_clusters_with_outer_waters": [{"hydrogen_bonds_given_to_the_outer_waters": 12, "hydrogen_bonds_taken_from_them": 6, "ωB97M-V_charge_on_them_e": 0.51, "B3LYP-D4_bonds_to_the_centre_Å": {"H₂O": [2.1, 2.103, 2.104, 2.112, 2.113, 2.114]}, "ωB97M-V_chemical_potential_less_that_with_no_outer_waters_kJ_per_mol": -19.2}, {"hydrogen_bonds_given_to_the_outer_waters": 12, "hydrogen_bonds_taken_from_them": 5, "ωB97M-V_charge_on_them_e": 0.55, "B3LYP-D4_bonds_to_the_centre_Å": {"H₂O": [2.098, 2.099, 2.101, 2.102, 2.119, 2.124]}, "ωB97M-V_chemical_potential_less_that_with_no_outer_waters_kJ_per_mol": -19.9}, {"hydrogen_bonds_given_to_the_outer_waters": 12, "hydrogen_bonds_taken_from_them": 5, "ωB97M-V_charge_on_them_e": 0.56, "B3LYP-D4_bonds_to_the_centre_Å": {"H₂O": [2.079, 2.094, 2.108, 2.108, 2.121, 2.14]}, "ωB97M-V_chemical_potential_less_that_with_no_outer_waters_kJ_per_mol": -19.3}]}, {"species": "C₃H₅O₃⁻", "spin": "singlet", "the_ligands'_movable_protons_are_on": {"alcohol O": 1}, "most_positive_proton": {"on": "O", "ωB97M-V_charge_e": 0.384, "B3LYP-D4_bond_length_Å": 0.98}, "ωB97M-V_most_negative_donor's_charge_e": -0.77, "ωB97M-V_levels_eV": {"highest filled": -9.584, "lowest empty": 1.134}, "ωB97M-V_dipole_D": 5.83, "ωB97M-V_SMD_solvation_energy_kJ_per_mol": -272.2, "B3LYP-D4_zero_point_energy_kJ_per_mol": 213.9, "symmetry_number": 1, "searched": {"relaxations by the learned potential": 132, "constitutions ranked by DFT": 2, "forms that DFT began to relax": 1}, "its_clusters_with_outer_waters": [{"hydrogen_bonds_given_to_the_outer_waters": 1, "hydrogen_bonds_taken_from_them": 5, "ωB97M-V_charge_on_them_e": -0.31, "ωB97M-V_chemical_potential_less_that_with_no_outer_waters_kJ_per_mol": -4.3}, {"hydrogen_bonds_given_to_the_outer_waters": 1, "hydrogen_bonds_taken_from_them": 6, "ωB97M-V_charge_on_them_e": -0.35, "ωB97M-V_chemical_potential_less_that_with_no_outer_waters_kJ_per_mol": -0.4}, {"hydrogen_bonds_given_to_the_outer_waters": 0, "hydrogen_bonds_taken_from_them": 6, "ωB97M-V_charge_on_them_e": -0.38, "ωB97M-V_chemical_potential_less_that_with_no_outer_waters_kJ_per_mol": -7.4}]}, {"species": "[Ni(C₃H₅O₃)(H₂O)₄]⁺", "spin": "triplet", "spins_tried": ["triplet"], "ωB97M-V_⟨S²⟩": 2.003, "coordination_number": 6, "shape": "octahedral", "opposite_each_other": ["H₂O and H₂O", "H₂O and alcohol OH of C₃H₅O₃", "H₂O and carboxyl O of C₃H₅O₃"], "bonds_to_the_centre": [{"donor": "carboxyl O of C₃H₅O₃", "B3LYP-D4_lengths_Å": [2.016], "ωB97M-V_bond_orders": [0.21]}, {"donor": "alcohol OH of C₃H₅O₃", "B3LYP-D4_lengths_Å": [2.069], "ωB97M-V_bond_orders": [0.16]}, {"donor": "H₂O", "B3LYP-D4_lengths_Å": [2.085, 2.092, 2.104, 2.108], "ωB97M-V_bond_orders": [0.16, 0.16, 0.16, 0.16]}], "ωB97M-V_charges_e": {"Ni": 1.4, "C₃H₅O₃": -0.77, "H₂O, on average": 0.09}, "ωB97M-V_spin_on_the_centre": 1.78, "the_ligands'_movable_protons_are_on": {"alcohol O, bound to the centre": 1}, "most_positive_proton": {"on": "O", "ωB97M-V_charge_e": 0.436, "B3LYP-D4_bond_length_Å": 0.971}, "ωB97M-V_levels_eV": {"highest filled": -10.077, "lowest empty": 0.495}, "ωB97M-V_dipole_D": 17.96, "ωB97M-V_SMD_solvation_energy_kJ_per_mol": -415.0, "B3LYP-D4_zero_point_energy_kJ_per_mol": 480.7, "symmetry_number": 1, "searched": {"relaxations by the learned potential": 176, "constitutions ranked by DFT": 27, "forms that DFT began to relax": 9}, "other_forms": [{"form": "[Ni(C₃H₅O₃)(H₂O)₅]⁺", "spin": "triplet", "shape": "octahedral", "donors": {"carboxyl O of C₃H₅O₃": 1, "H₂O": 5}, "the_ligands'_movable_protons_are_on": {"alcohol O": 1}, "free_energy_above_it_with_no_outer_waters_kJ_per_mol": {"ωB97M-V": 8.7, "PBE0-D3(BJ)": 8.2, "r²SCAN-D4": 4.0, "LC-ωPBE-D3(BJ)": 13.4}}], "B3LYP-D4_harmonic_wavenumbers_cm⁻¹": "41i 38 57 84 98 113 123 135 137 142 145 153 170 192 222 238 261 266 284 316 332 338 355 407 447 453 453 471 500 548 578 595 600 613 671 770 856 927 1038 1098 1109 1223 1334 1342 1379 1421 1443 1460 1574 1578 1584 1585 1632 3040 3071 3126 3144 3748 3749 3750 3752 3765 3822 3823 3823 3826", "B3LYP-D4_atoms_Å": "Ni 0.000 0.000 0.000; O -0.491 -0.071 2.009; C -1.480 0.896 2.421; C -0.871 1.976 3.306; C -2.133 1.490 1.161; O -1.598 1.229 0.029; O -3.140 2.203 1.314; H -2.267 0.359 2.974; H -0.120 2.566 2.756; H -0.390 1.514 4.182; H -1.659 2.654 3.663; O 1.386 1.560 0.272; O 0.295 0.212 -2.053; O 1.628 -1.309 0.114; O -1.249 -1.665 -0.337; H 0.202 -0.169 2.681; H 1.237 2.298 -0.341; H 1.341 1.956 1.158; H 0.802 -0.513 -2.454; H -0.529 0.261 -2.564; H 1.478 -2.094 0.667; H 2.431 -0.893 0.470; H -0.835 -2.383 -0.843; H -1.538 -2.074 0.496", "forms_compared_with_outer_waters": {"about": "Each is from its own search, and as DFT left it. Their free energies are by ωB97M-V and the learned potential's vibrations, and are unsure by about 10 kJ/mol. ", "forms": [{"form": "[Ni(C₃H₅O₃)(H₂O)₄]⁺", "spin": "triplet", "shape": "octahedral", "donors": {"alcohol OH of C₃H₅O₃": 1, "carboxyl O of C₃H₅O₃": 1, "H₂O": 4}, "the_ligands'_movable_protons_are_on": {"alcohol O, bound to the centre": 1}, "free_energy_kJ_per_mol": 0}, {"form": "[Ni(C₃H₅O₃)(H₂O)₅]⁺", "spin": "triplet", "shape": "octahedral", "donors": {"carboxyl O of C₃H₅O₃": 1, "H₂O": 5}, "the_ligands'_movable_protons_are_on": {"alcohol O": 1}, "free_energy_kJ_per_mol": 21}]}, "its_clusters_with_outer_waters": [{"hydrogen_bonds_given_to_the_outer_waters": 9, "hydrogen_bonds_taken_from_them": 6, "ωB97M-V_charge_on_them_e": 0.32, "B3LYP-D4_bonds_to_the_centre_Å": {"carboxyl O of C₃H₅O₃": [2.022], "alcohol OH of C₃H₅O₃": [2.076], "H₂O": [2.099, 2.102, 2.102, 2.128]}, "ωB97M-V_chemical_potential_less_that_with_no_outer_waters_kJ_per_mol": -35.4}], "the_first_cluster's_B3LYP-D4_atoms_Å": "Ni 0.000 0.000 0.000; O -0.207 -0.157 2.060; C -1.345 0.499 2.620; C -0.958 1.458 3.741; C -2.100 1.219 1.495; O -1.575 1.223 0.332; O -3.194 1.763 1.752; H -2.036 -0.268 3.014; H -0.268 2.230 3.371; H -0.470 0.905 4.557; H -1.856 1.945 4.145; O 1.409 1.578 0.227; O -0.118 0.382 -2.061; O 1.628 -1.312 -0.219; O -1.316 -1.629 -0.175; H 0.568 -0.222 2.685; H 1.678 1.898 -0.670; H 1.031 2.386 0.669; H 0.232 -0.376 -2.582; H -1.050 0.566 -2.359; H 1.476 -2.227 0.139; H 2.415 -0.961 0.256; H -1.053 -2.332 -0.824; H -2.272 -1.419 -0.351; O 1.983 -0.406 3.542; H 2.645 -0.267 2.824; H 2.105 -1.324 3.829; O 0.345 3.878 1.169; H 0.964 4.617 1.064; H -0.297 3.967 0.422; O -0.393 -3.650 -1.747; H 0.206 -3.134 -2.327; H 0.181 -3.930 -1.004; O -1.497 3.665 -0.871; H -1.628 2.741 -0.552; H -1.056 3.570 -1.729; O -1.068 -3.113 2.136; H -1.253 -2.526 1.363; H -0.786 -2.496 2.828; O 3.426 0.130 1.283; H 2.845 0.857 0.948; H 4.341 0.407 1.130; O 1.093 -3.823 0.640; H 0.382 -3.696 1.318; H 1.768 -4.388 1.044; O -2.607 1.058 -2.837; H -3.230 1.255 -2.101; H -3.048 0.371 -3.359; O 1.313 -1.782 -2.916; H 1.723 -1.638 -2.034; H 2.036 -1.790 -3.560; O -4.396 1.507 -0.716; H -4.040 1.756 0.174; H -5.290 1.877 -0.769; O -3.956 -1.214 -0.524; H -4.278 -1.649 -1.328; H -4.197 -0.264 -0.632; O 1.842 2.264 -2.376; H 1.056 1.679 -2.477; H 1.527 3.156 -2.590"}], "run_times": ["a search by a learned potential (OrbMol-v2, with a cheap continuum), with single points by B3LYP-D4 in C-PCM water in PySCF, 3 runs (3 to 19 atoms): 18 to 114 s each on 8 vCPUs (AMD EPYC, Intel Xeon).", "relaxation of the likeliest forms by B3LYP-D4 in C-PCM water, in PySCF (19 atoms): 481 s on 8 vCPUs (AMD EPYC).", "a search by a learned potential (OrbMol-v2, with a cheap continuum), with single points and forces by B3LYP-D4 in C-PCM water in PySCF, 2 runs (19 to 27 atoms): 189 to 1,277 s each on 8 vCPUs (AMD EPYC).", "relaxation of the likeliest forms by B3LYP-D4 in C-PCM water, in PySCF, 2 runs (3 to 11 atoms): 17 to 46 s each on 4 vCPUs (AMD EPYC).", "vibrations by B3LYP-D4 in C-PCM water, in PySCF, 2 runs (3 to 11 atoms): 5 to 102 s each on 4 vCPUs (AMD EPYC, Intel Xeon).", "def2-TZVPD single points in PySCF, in four functionals in SMD water, and in ωB97M-V also in C-PCM and a vacuum, 10 runs (3 to 27 atoms): 11 to 1,438 s each on 4 vCPUs (AMD EPYC).", "vibrations by B3LYP-D4 in C-PCM water, in PySCF, 3 runs (19 to 27 atoms): 258 to 1,084 s each on 16 vCPUs (AMD EPYC, Intel Xeon).", "a search of outer waters by a learned potential (OrbMol-v2, with a cheap continuum), 8 runs (47 to 63 atoms): 633 to 1,250 s each on 32 vCPUs (AMD EPYC, Intel Xeon).", "relaxation with outer waters by B3LYP-D4 in C-PCM water, in PySCF, 6 runs (47 to 55 atoms): 495 to 1,260 s each on 16 vCPUs (AMD EPYC, Intel Xeon).", "vibrations with outer waters by B3LYP-D4 in C-PCM water, in PySCF, 16 runs (47 to 60 atoms): 1,627 to 2,813 s each on 32 vCPUs (AMD EPYC, Intel Xeon).", "def2-TZVPD single points in PySCF, in three functionals in SMD water, 6 runs (47 to 55 atoms): 675 to 1,486 s each on 16 vCPUs (AMD EPYC, Intel Xeon).", "relaxation of the likeliest forms by B3LYP-D4 in C-PCM water, in PySCF (27 atoms): 983 s on 16 vCPUs (AMD EPYC).", "relaxation with outer waters by B3LYP-D4 in C-PCM water, in PySCF, 2 runs (60 to 63 atoms): 1,145 to 1,847 s each on 32 vCPUs (AMD EPYC, Intel Xeon).", "def2-TZVPD single points in PySCF, in three functionals in SMD water, 2 runs (60 to 63 atoms): 1,476 to 1,687 s each on 32 vCPUs (AMD EPYC, Intel Xeon)."]}